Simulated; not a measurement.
{"formula": "YMgInSe3", "space_group": "Cmcm", "property": "relaxed structure and formation energy", "method": {"name": "r²SCAN+rVV10", "program": "dft"}, "notes": ["A learned potential took the relaxation's first steps, and DFT finished it. No distortion of lower symmetry was looked for, except any that an order of spins or orbitals brings, so the crystal may be unstable against one.", "The hull is built from a list of measured and predicted phases of these elements, in the same method. Most of those were relaxed by a learned potential and then loosely by DFT, which in a few left the potential's cell as it was.", "In our tests the cohesive energies of 22 transition metals missed by 0.4 eV per atom on average, and a compound carries its elements' errors in proportion.", "A label such as Se1 counts that element's sites, in the structure's order.", "Our list of phases has no other structure of this formula, so none was compared.", "The gap in r²SCAN+rVV10 is typically 20 to 30% too narrow, by our tests."], "structure": {"cell": {"a": 4.174, "b": 14.069, "c": 11.097}, "sites": [["Y", "4a", 0, 0, 0], ["Mg", "4c", 0, 0.4522, 0.25], ["In", "4c", 0, 0.7398, 0.25], ["Se", "4c", 0, 0.063, 0.25], ["Se", "8f", 0, 0.3659, 0.0519]], "relaxed_in": "r²SCAN+rVV10", "before_relaxation": {"source": "a calculated one from the Open Quantum Materials Database", "space_group": "Cmcm", "cell": {"a": 4.207, "b": 14.514, "c": 11.171}, "sites": [["Y", "4a", 0, 0, 0], ["Mg", "4c", 0, 0.4626, 0.25], ["In", "4c", 0, 0.7511, 0.25], ["Se", "4c", 0, 0.068, 0.25], ["Se", "8f", 0, 0.3708, 0.0568]]}}, "values": {"formation_energy_eV_per_atom": -1.402, "energy_above_hull_meV_per_atom": 111, "cohesive_energy_eV_per_atom": 4.22, "band_gap_eV": 1.88, "gap_is_direct": false, "least_direct_gap_eV": 2.0, "density_g_per_cm3": 4.74, "volume_Å3_per_atom": 27.16, "magnetic_order": "none", "dimensions_of_bonding": 3, "is_polar": false, "nearest_neighbours_Å": {"Mg–Se": 2.51, "Y–Se": 2.87, "In–Se": 3.25}, "neighbours": {"Y": "6 Se (4 at 2.87 and 2 at 2.91 Å) [YSe₆ octahedron, angles 87 to 93°]", "Mg": "4 Se (2 at 2.51 and 2 at 2.60 Å), 4 Y at 3.54 Å and 2 In at 3.65 Å [MgSe₄ tetrahedron, angles 107 to 122°]", "In": "8 Se (2 at 3.25, 4 at 3.51 and 2 at 3.67 Å) and 2 Mg at 3.65 Å", "Se1": "2 Mg at 2.60 Å (107° apart), 2 Y at 2.91 Å and 2 In at 3.25 Å", "Se2": "1 Mg at 2.51 Å, 2 Y at 2.87 Å and 3 In (2 at 3.51 and 1 at 3.67 Å)"}, "lowest_mixture_of_other_formulas": [{"formula": "Y2Se3", "space_group": "Fddd", "share_of_atoms": 0.417, "formation_energy_eV_per_atom": -2.192, "structure_is_from": "the Materials Project"}, {"formula": "MgSe", "space_group": "Fm-3m", "share_of_atoms": 0.333, "formation_energy_eV_per_atom": -1.473, "structure_is_from": "the Materials Project"}, {"formula": "InSe", "space_group": "R3m", "share_of_atoms": 0.167, "formation_energy_eV_per_atom": -0.654, "structure_is_from": "the Materials Project"}, {"formula": "In", "share_of_atoms": 0.083}], "energy_above_that_mixture_meV_per_atom": 111}, "notes_on_the_results": {"notes": ["Through its 6 Se, Y shares edges with 2 Y, 4 Mg and 6 In, and corners with 2 Y (Y–Se–Y 145°) and 4 In. Through its 4 Se, Mg shares edges with 4 Y and 3 In, and corners with 2 Mg (Mg–Se–Mg 107°) and 4 In. Through its 8 Se, In shares faces with 2 In, edges with 6 Y, 3 Mg and 4 In, and corners with 4 Y and 4 Mg.", "The formation energy is relative to hcp Y (ferromagnetic in r²SCAN+rVV10, unlike the real metal; the moments lower that metal by about 40 meV per Y atom), hcp Mg, fcc In and trigonal Se.", "No moments survive from a start with parallel spins.", "The band gap is indirect, from Γ to the zone-boundary point k = (0.5, 0.5, 0.5). The least direct gap lies at the zone-boundary point k = (0, 1, 0). Here k is in the reciprocal axes of the conventional cell."], "on_the_method": {"known_error": "On compounds with a large volume per atom in our tests, it missed measured formation enthalpies by 0.06 eV per atom and volumes by 1.7% on average. Its competing phases and elements may have used any of our builds. Put on one zero, their energies agreed within 0.13 meV per atom in nine of ten, but about one magnetic run in fifty ended in another state."}}, "run_times": {"relaxation_and_ground_state": ["The learned potential PET-MAD, first guess at the structure, which DFT may not use (12 atoms): 12 s on 4 vCPUs (AMD EPYC).", "r²SCAN+rVV10 single point (12 atoms, 24 k-points, spin-polarised): 14 s on 4 vCPUs (AMD EPYC).", "r²SCAN+rVV10 relaxation (12 atoms, 24 k-points, 8 steps): 32 s on 4 vCPUs (AMD EPYC).", "r²SCAN+rVV10 relaxation (12 atoms, 144 k-points, 3 steps): 11 s on 16 vCPUs (AMD EPYC).", "r²SCAN+rVV10 single point with band energies (12 atoms, 40 k-points, bands at 53 k-points): 8 s on 16 vCPUs (AMD EPYC).", "r²SCAN+rVV10 single point with band energies (12 atoms, 40 k-points, bands at 24 k-points): 10 s on 4 vCPUs (AMD EPYC).", "Together these used 9.6 vCPU-minutes."]}}